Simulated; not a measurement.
{"material": "amorphous Ag₁₂Te₈₈", "family": "selector and phase-change alloys", "design": {"base": "Te", "second": "Ag", "second_percent": 12, "third": null, "third_percent": 0, "fourth": null, "fourth_percent": 0}, "nominal_atomic_percent": {"Ag": 12.0, "Te": 88.0}, "method": "One cell of this glass, which learned potentials quenched from the melt and DFT then relaxed. One cell's values scatter about the glass's. The melts were cooled under a load, which was chosen to bring six trial glasses near their measured densities. So fast a quench leaves more disorder than a real glass has, and the composition may really crystallise or unmix. VASP then calculated the cells in r²SCAN+rVV10 at one k-point, without spin. A cell counts as relaxed if no force is over 0.15 eV/Å. A learned potential proposes how the ions follow a strain or a field, and directions in which it slides are pinned. That can leave one cell's modulus a fifth too high. The moduli are Voigt's averages, an upper bound. Neighbours are counted within 0.4 Å of the sum of their covalent radii but not across four-membered rings, and their means are over the atoms. The mean bond length averages each kind of bond's median. The formation energy is from the elements' crystals and molecules, whose runs had their own cutoff and k-meshes, with no correction. The electrons' responses are plain r²SCAN's. The spectrum is of independent electrons on a finer mesh, with the empty bands raised by HSE06's shift. Tauc's line is fitted where α is 100,000 to 400,000 per cm. The index is at 1550 nm, from that spectrum alone. The index leaves out the defects' absorption, below the Tauc gap or under 0.25 eV in r²SCAN. A nearly gapless cell's index can be a fifth from the others'.", "check_against_measurements": {"summary": "Against measurements on chalcogenide films and glasses, this method's mean error, and its root-mean-square error in a change, were: density 3% low and 4% (32 cases, and 1 with no value); Young's modulus 14% low and 20% (32 cases); index 7% high and 11% (18 cases); dielectric constant κ 4% high and 24% (8 cases, and 2 with no value); Tauc gap 22% low and 29% (27 cases). Over amorphous materials of all sorts, they were 1% high and 2% for 50 bond lengths, and 1% high and 13% for 53 coordination numbers. Between like materials the Tauc gap did no better than predicting no change. There were too few cases to judge dielectric constant κ. No formation energy or thermal conductivity was compared.", "properties": {"density": {"bar": "met", "least_change_taken_as_resolved": "10%"}, "Young's modulus": {"bar": "missed, with an error in a change of 20%, against a bar of 13% and 44% for predicting no change", "least_change_taken_as_resolved": "22%"}, "refractive index": {"bar": "missed, with an error in a change of 11%, against a bar of 3.5% and 22% for predicting no change", "least_change_taken_as_resolved": "13%"}, "mean bond length": {"bar": "missed, with an error in a change of 2.7% among films, against a bar of 2% and 22% for predicting no change", "least_change_taken_as_resolved": "4%"}, "mean coordination number": {"bar": "missed, with an error in a change of 13% (15% among films), against a bar of 10% and 69% for predicting no change", "least_change_taken_as_resolved": "17%"}}, "failed": {"Tauc gap, between like materials": "an error in a change of 29%, against a bar of 9% and 24% for predicting no change"}}, "atoms_in_the_cell": {"Ag": 12, "Te": 88}, "density_g_per_cm3": 6.207, "youngs_modulus_gpa": 22.942, "mean_coordination": 2.88, "mean_bond_length_angstrom": 2.849, "formation_energy_ev_per_atom": 0.095, "refractive_index": 5.414, "bulk_modulus_gpa": 21.724, "shear_modulus_gpa": 8.664, "hse06_gap_between_levels_at_gamma_ev": 0.341, "failures": ["It gave no response to a field. Its gap in r²SCAN is under 0.25 eV, which is too narrow for a finite field."], "structure_from_the_learned_potential": {"cubic_cell_side_angstrom": 14.702, "positions_angstrom": {"Ag": [[1.856, 1.104, 9.937], [2.555, 1.453, 12.705], [0.377, 2.07, 3.525], [5.933, 7.641, 10.862], [12.072, 6.759, 12.869], [12.012, 12.877, 0.019], [14.57, 4.029, 8.105], [6.516, 14.515, 1.945], [5.698, 5.593, 13.067], [7.241, 2.059, 7.768], [3.178, 12.31, 2.345], [9.795, 1.578, 1.716]], "Te": [[4.057, 10.498, 4.34], [0.967, 10.778, 9.229], [9.313, 13.022, 8.016], [9.208, 7.704, 2.742], [5.357, 3.783, 10.999], [0.445, 4.848, 3.583], [5.124, 4.267, 5.063], [10.672, 10.255, 14.46], [13.25, 12.693, 10.383], [14.454, 6.526, 9.341], [14.401, 0.643, 11.685], [1.492, 0.305, 1.476], [3.942, 0.26, 2.994], [11.882, 5.908, 10.208], [13.649, 7.276, 0.494], [6.876, 1.846, 14.582], [2.543, 3.733, 11.077], [4.486, 2.122, 7.159], [13.237, 3.114, 10.814], [9.214, 6.719, 13.166], [1.316, 9.537, 11.81], [13.187, 4.314, 5.692], [11.532, 9.217, 2.255], [0.402, 11.66, 6.16], [0.524, 5.829, 13.287], [5.386, 12.095, 0.448], [8.486, 0.512, 5.618], [5.605, 14.702, 5.541], [7.301, 10.392, 1.669], [4.049, 9.698, 14.124], [2.814, 5.746, 5.603], [10.351, 7.661, 8.024], [12.492, 10.152, 9.196], [3.212, 12.244, 6.499], [4.211, 14.507, 9.581], [12.764, 4.842, 1.849], [2.76, 13.454, 13.446], [1.446, 2.86, 0.143], [0.118, 7.811, 6.742], [12.87, 9.547, 12.819], [9.163, 13.573, 1.525], [13.249, 0.815, 14.652], [10.771, 13.484, 12.255], [6.275, 12.282, 7.33], [12.476, 1.79, 2.464], [8.92, 3.968, 10.914], [3.452, 3.841, 1.851], [6.696, 8.201, 13.455], [5.93, 10.21, 9.24], [8.275, 13.759, 13.511], [9.782, 2.842, 13.893], [12.477, 3.886, 13.589], [9.0, 9.402, 6.253], [0.095, 13.742, 4.29], [8.026, 0.222, 9.673], [11.815, 10.986, 6.543], [10.661, 3.335, 7.035], [9.523, 4.662, 4.806], [1.168, 9.177, 3.958], [6.973, 11.624, 11.458], [1.771, 0.983, 5.647], [2.761, 8.922, 8.036], [5.354, 0.974, 12.241], [3.128, 6.797, 13.599], [9.307, 5.445, 1.0], [2.628, 4.483, 8.156], [0.064, 1.291, 7.823], [2.332, 7.15, 2.412], [0.249, 12.034, 13.459], [0.995, 10.795, 1.289], [8.774, 8.125, 10.355], [10.445, 1.722, 9.966], [6.358, 6.713, 4.027], [12.017, 14.183, 8.158], [6.857, 11.437, 4.334], [6.018, 4.389, 0.855], [3.035, 7.558, 10.609], [6.498, 8.078, 6.472], [9.717, 10.762, 11.235], [5.554, 5.805, 8.812], [11.443, 0.501, 5.327], [8.126, 4.617, 8.21], [3.809, 12.193, 11.117], [8.069, 2.552, 3.675], [10.843, 12.723, 4.114], [4.885, 8.387, 1.986], [12.338, 6.961, 5.488], [13.245, 11.954, 2.405]]}}, "structure_relaxed_by_dft": {"cubic_cell_side_angstrom": 14.963, "positions_angstrom": {"Ag": [[2.088, 1.43, 10.144], [3.019, 1.638, 13.067], [0.18, 2.021, 3.654], [5.88, 7.716, 11.105], [12.172, 6.584, 13.1], [12.308, 13.109, 0.026], [0.078, 5.319, 7.83], [6.312, 0.116, 1.835], [5.584, 5.754, 13.313], [7.23, 1.908, 7.807], [3.182, 12.338, 2.414], [9.963, 1.571, 1.641]], "Te": [[4.109, 10.588, 4.405], [0.815, 10.834, 9.569], [9.021, 13.057, 7.896], [9.48, 7.842, 2.696], [5.533, 3.924, 11.205], [0.268, 4.78, 3.382], [5.36, 4.398, 5.209], [10.911, 10.535, 14.747], [13.47, 13.341, 10.893], [14.37, 7.045, 9.933], [0.051, 0.519, 11.904], [1.486, 0.391, 1.557], [3.873, 0.028, 3.062], [11.978, 5.642, 10.519], [13.665, 7.262, 0.353], [6.991, 2.039, 14.838], [2.665, 3.879, 11.387], [4.552, 2.159, 7.128], [13.6, 2.902, 11.078], [9.324, 6.657, 13.384], [1.466, 9.746, 12.137], [13.44, 4.697, 5.588], [11.756, 9.437, 2.262], [0.377, 11.927, 6.391], [0.458, 5.767, 13.524], [5.362, 12.308, 0.5], [8.564, 0.316, 5.52], [5.542, 14.915, 5.683], [7.384, 10.723, 1.744], [4.212, 9.966, 14.41], [2.975, 5.81, 5.692], [10.552, 7.819, 8.318], [13.035, 9.444, 8.988], [3.219, 12.543, 6.351], [4.307, 14.858, 9.836], [12.809, 5.032, 1.882], [2.881, 13.911, 13.834], [1.814, 2.937, 0.295], [0.332, 8.011, 6.407], [13.251, 9.928, 13.252], [8.876, 13.889, 1.691], [13.594, 0.839, 0.076], [10.879, 13.769, 12.652], [6.25, 12.493, 7.645], [12.571, 1.324, 2.608], [9.0, 3.873, 10.809], [3.721, 3.8, 2.233], [6.894, 8.209, 13.668], [6.039, 10.39, 9.584], [8.357, 14.038, 13.943], [10.001, 2.825, 14.106], [12.742, 3.535, 13.784], [9.223, 9.547, 6.399], [14.79, 14.09, 4.703], [8.268, 0.124, 9.695], [12.348, 10.877, 6.193], [10.779, 3.27, 7.03], [9.716, 4.546, 4.718], [1.073, 9.32, 4.002], [7.113, 11.835, 11.712], [1.461, 1.098, 5.977], [2.66, 9.13, 8.294], [5.712, 1.222, 12.319], [2.994, 6.936, 13.826], [9.616, 5.558, 1.011], [2.93, 4.793, 8.352], [0.35, 2.464, 8.183], [2.399, 7.344, 2.535], [0.22, 12.229, 13.623], [1.075, 11.053, 1.105], [8.922, 8.337, 10.607], [10.777, 1.425, 9.808], [6.559, 6.874, 4.09], [12.363, 14.372, 8.384], [6.835, 11.53, 4.388], [5.989, 4.506, 0.854], [2.976, 7.659, 10.939], [6.816, 8.154, 6.572], [9.903, 10.982, 11.476], [5.606, 6.035, 8.868], [11.493, 0.263, 5.559], [8.331, 4.434, 8.151], [3.884, 12.645, 11.474], [8.192, 2.449, 3.626], [11.169, 12.619, 4.322], [4.984, 8.474, 2.026], [12.64, 7.367, 5.325], [13.659, 12.146, 2.331]]}}, "run_times": ["melt and quench on the learned potential PET-MAD-S 1.6 (with VASP's single points, to correct its pressure), 6 runs (100 atoms): 3,008 to 6,218 s each on 4 vCPUs (AMD EPYC, Intel Xeon).", "r²SCAN+rVV10 relaxation in VASP, 6 runs (100 atoms): 990 to 3,368 s each on 16 vCPUs (AMD EPYC, Intel Xeon).", "a step, with no result, 4 runs: 112 to 160 s each on 16 vCPUs (AMD EPYC, Intel Xeon).", "r²SCAN+rVV10 elastic constants in VASP, 5 runs (100 atoms): 1,207 to 3,650 s each on 16 vCPUs (AMD EPYC, Intel Xeon).", "HSE06 levels in VASP, 4 runs (100 atoms): 255 to 461 s each on 16 vCPUs (AMD EPYC, Intel Xeon).", "r²SCAN optical spectrum in VASP, 4 runs (100 atoms): 806 to 1,224 s each on 16 vCPUs (AMD EPYC).", "r²SCAN+rVV10 elastic constants in VASP, with no result: 443 s on 16 vCPUs (AMD EPYC)."]}